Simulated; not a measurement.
{"material": "amorphous Nd₁O₁.₀₉N₀.₂₇ on GaN", "family": "amorphous insulators on GaN and silicon carbide", "design": {"channel": "GaN", "host": "Nd", "guest": null, "share": 0.4, "nitrogen": 0.2}, "what": "one periodic stack of partly crystallised Nd₁O₁.₀₉N₀.₂₇ and GaN(0001), with two interfaces", "formula": "Ga120Nd41H18N133O51", "method": "Quenched from the melt with the learned potential PET-MAD, and partly relaxed in r²SCAN (our DFT code) with the channel's inner planes held. The barriers use this stack's line-up, HSE06 edges for the channel, and dielectric-dependent PBE0 edges for the vibrating glass. The channel is two mirrored halves, whose backs are capped with hydrogen and face each other across a gap.", "check_against_measurements": {"summary": "Barriers for holes were compared with 18 photoemission values from three groups, mostly of simple oxides on GaN. A change of insulator within one group's values was 0.63 eV off, against 1.03 eV for predicting no change, but among the metal oxides alone it was hardly better than predicting no change. Barriers for electrons failed the same check (1.6 eV off, no better than no change), and oxynitrides, the interface's own dipole and the other properties are unchecked.", "properties": {"barrier for holes": {"bar": "missed, with an error in a change of 0.63 eV, where 0.5 was allowed and predicting no change gives 1.03", "least_change_taken_as_resolved": "0.65 eV"}}, "failed": {"barrier for electrons": "an error in a change of 1.63 eV, against a bar of 0.50 and 1.60 for predicting no change"}}, "known_limit": "Against 12 measured cases on GaN and SiC, ten of this method's conduction edges were within about 0.8 eV, as often high as low. MgO's was about 3 eV too low, and that of an oxide of Al and Ti 1.5 eV too high. So a change in the barrier for electrons between insulators was no better than predicting none. Where our DFT code holds a lanthanide's 4f shell in the core, it uses pslibrary's PAW files with an added f projector. That projector was set by agreement with VASP, so a repeat in VASP isn't wholly independent.", "caveats": ["The learned potential treated Nd as La. DFT has Nd with its 4f shell in the core, so the edges leave out any 4f levels.", "By our own rule, a cell is partly crystallised if its cations' strongest Bragg peak is over half a perfect crystal's. Glassy ones have 0.15 to 0.4 of it, and some lie between.", "The hybrid's gaps of these glasses can miss those of real films by about 2 eV either way. Silica's is 9.9 eV against a measured 8.9 (Afanas'ev and Stesmans, 2000), and MgO's barriers on GaN are 2.3 eV for holes and 0.1 for electrons, against a measured 1.2 and 2.8 (Supardan and colleagues, 2019)."], "caution": "Some of these results are doubtful; see the notes after them.", "quench_ps": 13.8, "partly_crystallised": true, "strongest_bragg_peak_of_the_cations": 0.678, "barriers_ev": {"electrons": 0.81, "holes": -0.601}, "r2scan_gap_at_one_k_point_ev": 1.263, "largest_force_left_ev_angstrom": 0.377, "structure_from_learned_potential": {"lattice_angstrom": [[9.567, 5.524, 0.0], [-9.567, 5.524, 0.0], [0.0, 0.0, 49.878]], "sites_fractional": [["Ga", 0.9713, 0.4671, 0.5662], ["Ga", 0.1611, 0.818, 0.5638], ["Ga", 0.0166, 0.0008, 0.5639], ["Ga", 0.1781, 0.3344, 0.5622], ["Ga", 0.3262, 0.6625, 0.552], ["Ga", 0.3569, 0.1783, 0.5621], ["Ga", 0.5024, 0.502, 0.5542], ["Ga", 0.6573, 0.8235, 0.5627], ["Ga", 0.4938, 0.996, 0.5656], ["Ga", 0.6476, 0.3222, 0.5649], ["Ga", 0.8341, 0.6635, 0.5645], ["Ga", 0.8347, 0.1522, 0.5651], ["N", 0.1506, 0.647, 0.5504], ["N", 0.3282, 0.9918, 0.5508], ["N", 0.1796, 0.168, 0.5501], ["N", 0.3364, 0.5014, 0.5467], ["N", 0.4958, 0.8322, 0.5492], ["N", 0.5035, 0.3403, 0.5455], ["N", 0.6705, 0.6665, 0.549], ["N", 0.8356, 0.9875, 0.5512], ["N", 0.667, 0.159, 0.5521], ["N", 0.8208, 0.4905, 0.5509], ["N", 0.0016, 0.8277, 0.5502], ["N", 0.0007, 0.3204, 0.5508], ["Ga", 0.1603, 0.6645, 0.5099], ["Ga", 0.3326, 0.9985, 0.5113], ["Ga", 0.1683, 0.1661, 0.5108], ["Ga", 0.3324, 0.4976, 0.5075], ["Ga", 0.5029, 0.8371, 0.5095], ["Ga", 0.5007, 0.3322, 0.5078], ["Ga", 0.6701, 0.6688, 0.5096], ["Ga", 0.8349, 0.9995, 0.5114], ["Ga", 0.6674, 0.1661, 0.5119], ["Ga", 0.8309, 0.4986, 0.5116], ["Ga", 1.0, 0.833, 0.5111], ["Ga", 0.9994, 0.3317, 0.5113], ["N", 0.0, 0.5, 0.4976], ["N", 0.1667, 0.8333, 0.4976], ["N", 0.0, 0.0, 0.4976], ["N", 0.1667, 0.3333, 0.4976], ["N", 0.3333, 0.6667, 0.4976], ["N", 0.3333, 0.1667, 0.4976], ["N", 0.5, 0.5, 0.4976], ["N", 0.6667, 0.8333, 0.4976], ["N", 0.5, 0.0, 0.4976], ["N", 0.6667, 0.3333, 0.4976], ["N", 0.8333, 0.6667, 0.4976], ["N", 0.8333, 0.1667, 0.4976], ["Ga", 0.0, 0.5, 0.4584], ["Ga", 0.1667, 0.8333, 0.4584], ["Ga", 0.0, 0.0, 0.4584], ["Ga", 0.1667, 0.3333, 0.4584], ["Ga", 0.3333, 0.6667, 0.4584], ["Ga", 0.3333, 0.1667, 0.4584], ["Ga", 0.5, 0.5, 0.4584], ["Ga", 0.6667, 0.8333, 0.4584], ["Ga", 0.5, 0.0, 0.4584], ["Ga", 0.6667, 0.3333, 0.4584], ["Ga", 0.8333, 0.6667, 0.4584], ["Ga", 0.8333, 0.1667, 0.4584], ["N", 0.1667, 0.6667, 0.4455], ["N", 0.3333, 1.0, 0.4455], ["N", 0.1667, 0.1667, 0.4455], ["N", 0.3333, 0.5, 0.4455], ["N", 0.5, 0.8333, 0.4455], ["N", 0.5, 0.3333, 0.4455], ["N", 0.6667, 0.6667, 0.4455], ["N", 0.8333, 1.0, 0.4455], ["N", 0.6667, 0.1667, 0.4455], ["N", 0.8333, 0.5, 0.4455], ["N", 0.0, 0.8333, 0.4455], ["N", 1.0, 0.3333, 0.4455], ["Ga", 0.1667, 0.6667, 0.4063], ["Ga", 0.3333, 1.0, 0.4063], ["Ga", 0.1667, 0.1667, 0.4063], ["Ga", 0.3333, 0.5, 0.4063], ["Ga", 0.5, 0.8333, 0.4063], ["Ga", 0.5, 0.3333, 0.4063], ["Ga", 0.6667, 0.6667, 0.4063], ["Ga", 0.8333, 1.0, 0.4063], ["Ga", 0.6667, 0.1667, 0.4063], ["Ga", 0.8333, 0.5, 0.4063], ["Ga", 0.0, 0.8333, 0.4063], ["Ga", 1.0, 0.3333, 0.4063], ["N", 0.0, 0.5, 0.3935], ["N", 0.1667, 0.8333, 0.3935], ["N", 0.0, 0.0, 0.3935], ["N", 0.1667, 0.3333, 0.3935], ["N", 0.3333, 0.6667, 0.3935], ["N", 0.3333, 0.1667, 0.3935], ["N", 0.5, 0.5, 0.3935], ["N", 0.6667, 0.8333, 0.3935], ["N", 0.5, 0.0, 0.3935], ["N", 0.6667, 0.3333, 0.3935], ["N", 0.8333, 0.6667, 0.3935], ["N", 0.8333, 0.1667, 0.3935], ["Ga", 0.0, 0.5, 0.3542], ["Ga", 0.1667, 0.8333, 0.3542], ["Ga", 0.0, 0.0, 0.3542], ["Ga", 0.1667, 0.3333, 0.3542], ["Ga", 0.3333, 0.6667, 0.3542], ["Ga", 0.3333, 0.1667, 0.3542], ["Ga", 0.5, 0.5, 0.3542], ["Ga", 0.6667, 0.8333, 0.3542], ["Ga", 0.5, 0.0, 0.3542], ["Ga", 0.6667, 0.3333, 0.3542], ["Ga", 0.8333, 0.6667, 0.3542], ["Ga", 0.8333, 0.1667, 0.3542], ["N", 0.1667, 0.6667, 0.3414], ["N", 0.3333, 1.0, 0.3414], ["N", 0.1667, 0.1667, 0.3414], ["N", 0.3333, 0.5, 0.3414], ["N", 0.5, 0.8333, 0.3414], ["N", 0.5, 0.3333, 0.3414], ["N", 0.6667, 0.6667, 0.3414], ["N", 0.8333, 1.0, 0.3414], ["N", 0.6667, 0.1667, 0.3414], ["N", 0.8333, 0.5, 0.3414], ["N", 0.0, 0.8333, 0.3414], ["N", 1.0, 0.3333, 0.3414], ["H", 0.3333, 1.0, 0.321], ["H", 0.1667, 0.1667, 0.321], ["H", 0.3333, 0.5, 0.321], ["H", 0.5, 0.8333, 0.321], ["H", 0.6667, 0.6667, 0.321], ["H", 0.6667, 0.1667, 0.321], ["H", 0.8333, 0.5, 0.321], ["H", 0.0, 0.8333, 0.321], ["H", 1.0, 0.3333, 0.321], ["Ga", 0.0001, 0.5196, 0.0021], ["Ga", 0.1414, 0.8127, 0.0011], ["Ga", 0.0023, 0.0065, 0.0004], ["Ga", 0.1664, 0.3556, 0.9966], ["Ga", 0.3403, 0.6873, 0.9989], ["Ga", 0.3277, 0.1707, 0.9964], ["Ga", 0.5078, 0.5031, 0.9986], ["Ga", 0.6759, 0.8345, 0.9986], ["Ga", 0.4948, 0.9997, 0.0072], ["Ga", 0.6684, 0.3372, 0.0004], ["Ga", 0.8492, 0.6651, 0.002], ["Ga", 0.8322, 0.1691, 0.9966], ["N", 0.1738, 0.6701, 0.0149], ["N", 0.321, 0.9929, 0.0105], ["N", 0.1668, 0.1806, 0.0111], ["N", 0.3425, 0.5153, 0.0105], ["N", 0.5111, 0.84, 0.0134], ["N", 0.497, 0.3311, 0.012], ["N", 0.6767, 0.6684, 0.0117], ["N", 0.8346, 0.0064, 0.0118], ["N", 0.6647, 0.1669, 0.0121], ["N", 0.8281, 0.496, 0.0162], ["N", 0.9988, 0.8424, 0.0155], ["N", 0.9931, 0.3415, 0.0112], ["Ga", 0.1682, 0.6667, 0.0534], ["Ga", 0.3294, 0.9997, 0.0521], ["Ga", 0.1669, 0.1692, 0.0508], ["Ga", 0.3343, 0.5014, 0.0508], ["Ga", 0.5014, 0.8318, 0.0529], ["Ga", 0.4994, 0.3331, 0.0514], ["Ga", 0.6679, 0.6666, 0.0516], ["Ga", 0.8335, 0.0011, 0.0514], ["Ga", 0.6694, 0.1689, 0.0524], ["Ga", 0.8326, 0.4993, 0.054], ["Ga", 0.9995, 0.8348, 0.0535], ["Ga", 0.9993, 0.3338, 0.0511], ["N", 0.0, 0.5, 0.0649], ["N", 0.1667, 0.8333, 0.0649], ["N", 0.0, 0.0, 0.0649], ["N", 0.1667, 0.3333, 0.0649], ["N", 0.3333, 0.6667, 0.0649], ["N", 0.3333, 0.1667, 0.0649], ["N", 0.5, 0.5, 0.0649], ["N", 0.6667, 0.8333, 0.0649], ["N", 0.5, 0.0, 0.0649], ["N", 0.6667, 0.3333, 0.0649], ["N", 0.8333, 0.6667, 0.0649], ["N", 0.8333, 0.1667, 0.0649], ["Ga", 0.0, 0.5, 0.1041], ["Ga", 0.1667, 0.8333, 0.1041], ["Ga", 0.0, 0.0, 0.1041], ["Ga", 0.1667, 0.3333, 0.1041], ["Ga", 0.3333, 0.6667, 0.1041], ["Ga", 0.3333, 0.1667, 0.1041], ["Ga", 0.5, 0.5, 0.1041], ["Ga", 0.6667, 0.8333, 0.1041], ["Ga", 0.5, 0.0, 0.1041], ["Ga", 0.6667, 0.3333, 0.1041], ["Ga", 0.8333, 0.6667, 0.1041], ["Ga", 0.8333, 0.1667, 0.1041], ["N", 0.1667, 0.6667, 0.117], ["N", 0.3333, 1.0, 0.117], ["N", 0.1667, 0.1667, 0.117], ["N", 0.3333, 0.5, 0.117], ["N", 0.5, 0.8333, 0.117], ["N", 0.5, 0.3333, 0.117], ["N", 0.6667, 0.6667, 0.117], ["N", 0.8333, 1.0, 0.117], ["N", 0.6667, 0.1667, 0.117], ["N", 0.8333, 0.5, 0.117], ["N", 0.0, 0.8333, 0.117], ["N", 1.0, 0.3333, 0.117], ["Ga", 0.1667, 0.6667, 0.1562], ["Ga", 0.3333, 1.0, 0.1562], ["Ga", 0.1667, 0.1667, 0.1562], ["Ga", 0.3333, 0.5, 0.1562], ["Ga", 0.5, 0.8333, 0.1562], ["Ga", 0.5, 0.3333, 0.1562], ["Ga", 0.6667, 0.6667, 0.1562], ["Ga", 0.8333, 1.0, 0.1562], ["Ga", 0.6667, 0.1667, 0.1562], ["Ga", 0.8333, 0.5, 0.1562], ["Ga", 0.0, 0.8333, 0.1562], ["Ga", 1.0, 0.3333, 0.1562], ["N", 0.0, 0.5, 0.169], ["N", 0.1667, 0.8333, 0.169], ["N", 0.0, 0.0, 0.169], ["N", 0.1667, 0.3333, 0.169], ["N", 0.3333, 0.6667, 0.169], ["N", 0.3333, 0.1667, 0.169], ["N", 0.5, 0.5, 0.169], ["N", 0.6667, 0.8333, 0.169], ["N", 0.5, 0.0, 0.169], ["N", 0.6667, 0.3333, 0.169], ["N", 0.8333, 0.6667, 0.169], ["N", 0.8333, 0.1667, 0.169], ["Ga", 0.0, 0.5, 0.2083], ["Ga", 0.1667, 0.8333, 0.2083], ["Ga", 0.0, 0.0, 0.2083], ["Ga", 0.1667, 0.3333, 0.2083], ["Ga", 0.3333, 0.6667, 0.2083], ["Ga", 0.3333, 0.1667, 0.2083], ["Ga", 0.5, 0.5, 0.2083], ["Ga", 0.6667, 0.8333, 0.2083], ["Ga", 0.5, 0.0, 0.2083], ["Ga", 0.6667, 0.3333, 0.2083], ["Ga", 0.8333, 0.6667, 0.2083], ["Ga", 0.8333, 0.1667, 0.2083], ["N", 0.1667, 0.6667, 0.2211], ["N", 0.3333, 1.0, 0.2211], ["N", 0.1667, 0.1667, 0.2211], ["N", 0.3333, 0.5, 0.2211], ["N", 0.5, 0.8333, 0.2211], ["N", 0.5, 0.3333, 0.2211], ["N", 0.6667, 0.6667, 0.2211], ["N", 0.8333, 1.0, 0.2211], ["N", 0.6667, 0.1667, 0.2211], ["N", 0.8333, 0.5, 0.2211], ["N", 0.0, 0.8333, 0.2211], ["N", 1.0, 0.3333, 0.2211], ["H", 0.3333, 1.0, 0.2416], ["H", 0.1667, 0.1667, 0.2416], ["H", 0.3333, 0.5, 0.2416], ["H", 0.5, 0.8333, 0.2416], ["H", 0.6667, 0.6667, 0.2416], ["H", 0.6667, 0.1667, 0.2416], ["H", 0.8333, 0.5, 0.2416], ["H", 0.0, 0.8333, 0.2416], ["H", 1.0, 0.3333, 0.2416], ["O", 0.4823, 0.1641, 0.7061], ["O", 0.0009, 0.1485, 0.8984], ["N", 0.9912, 0.6663, 0.9732], ["Nd", 0.8243, 0.8759, 0.6185], ["O", 0.4743, 0.9589, 0.603], ["O", 0.7574, 0.377, 0.905], ["Nd", 0.9113, 0.2971, 0.7564], ["O", 0.5043, 0.77, 0.909], ["O", 0.2914, 0.5729, 0.8524], ["Nd", 0.5944, 0.9577, 0.9399], ["Nd", 0.6255, 0.7705, 0.8716], ["Nd", 0.5001, 0.1598, 0.7523], ["O", 0.7049, 0.1359, 0.7834], ["O", 0.3276, 0.4104, 0.8002], ["Nd", 0.4424, 0.9394, 0.6841], ["O", 0.2207, 0.7047, 0.7975], ["O", 0.06, 0.0122, 0.7058], ["O", 0.3695, 0.7744, 0.9637], ["O", 0.1014, 0.9321, 0.798], ["Nd", 0.9897, 0.7528, 0.6947], ["O", 0.1746, 0.7957, 0.6008], ["O", 0.8026, 0.1232, 0.7259], ["O", 0.0006, 0.1595, 0.7795], ["O", 0.6782, 0.8226, 0.9612], ["N", 0.162, 0.5471, 0.6361], ["Nd", 0.8586, 0.7778, 0.9422], ["Nd", 0.0364, 0.99, 0.8762], ["O", 0.7084, 0.3626, 0.9644], ["Nd", 0.4716, 0.1034, 0.8726], ["O", 0.0065, 0.7402, 0.7431], ["O", 0.8156, 0.8503, 0.7471], ["N", 0.8958, 0.4002, 0.6013], ["O", 0.3023, 0.0399, 0.6597], ["O", 0.2386, 0.3835, 0.5964], ["Nd", 0.9971, 0.6854, 0.8081], ["N", 0.5708, 0.5439, 0.8562], ["Nd", 0.8747, 0.0575, 0.689], ["Nd", 0.524, 0.314, 0.9363], ["Nd", 0.1769, 0.5349, 0.6818], ["Nd", 0.9247, 0.4084, 0.9434], ["N", 0.9862, 0.5937, 0.8511], ["N", 0.4578, 0.0502, 0.9184], ["N", 0.4931, 0.221, 0.5926], ["O", 0.7882, 0.7411, 0.8976], ["O", 0.3502, 0.3773, 0.9147], ["O", 0.0717, 0.4835, 0.9043], ["Nd", 0.2842, 0.032, 0.6156], ["Nd", 0.3272, 0.3866, 0.8697], ["O", 0.4275, 0.9215, 0.7579], ["O", 0.4409, 0.7429, 0.6589], ["Nd", 0.2836, 0.1861, 0.6935], ["O", 0.4572, 0.1561, 0.8012], ["O", 0.7433, 0.5615, 0.7988], ["O", 0.0352, 0.2673, 0.841], ["Nd", 0.1289, 0.1981, 0.9397], ["Nd", 0.2537, 0.932, 0.9438], ["Nd", 0.7508, 0.6043, 0.7487], ["Nd", 0.7273, 0.3593, 0.6948], ["O", 0.9484, 0.5295, 0.6752], ["O", 0.0571, 0.0159, 0.6007], ["O", 0.0793, 0.8855, 0.9135], ["Nd", 0.9126, 0.2874, 0.8773], ["O", 0.1465, 0.481, 0.7405], ["Nd", 0.6461, 0.9059, 0.7521], ["Nd", 0.674, 0.1827, 0.6184], ["Nd", 0.7056, 0.3143, 0.8113], ["O", 0.3639, 0.446, 0.7006], ["O", 0.9997, 0.979, 0.9634], ["N", 0.2754, 0.1556, 0.8575], ["N", 0.1545, 0.3981, 0.96], ["O", 0.8455, 0.6895, 0.6011], ["Nd", 0.3827, 0.5756, 0.9413], ["O", 0.0539, 0.2502, 0.6693], ["N", 0.3201, 0.1565, 0.9588], ["O", 0.526, 0.5061, 0.9615], ["Nd", 0.5575, 0.6015, 0.8084], ["N", 0.2192, 0.76, 0.7001], ["Nd", 0.3748, 0.7104, 0.6164], ["Nd", 0.4309, 0.9108, 0.809], ["O", 0.9398, 0.4382, 0.7951], ["O", 0.2986, 0.1965, 0.7453], ["Nd", 0.1958, 0.6801, 0.8767], ["Nd", 0.2081, 0.7202, 0.7467], ["Nd", 0.7781, 0.5474, 0.8756], ["O", 0.8033, 0.8437, 0.6644], ["O", 0.828, 0.1056, 0.6021], ["Nd", 0.9838, 0.6013, 0.6266], ["O", 0.7244, 0.361, 0.7428], ["N", 0.7064, 0.1753, 0.8468], ["O", 0.5966, 0.8368, 0.8074], ["O", 0.6079, 0.7715, 0.598], ["Nd", 0.1519, 0.4683, 0.8146], ["Nd", 0.0448, 0.9934, 0.7552], ["Nd", 0.0548, 0.3069, 0.6231], ["O", 0.5849, 0.8529, 0.708], ["Nd", 0.5829, 0.6688, 0.687], ["O", 0.5372, 0.6111, 0.7585], ["Nd", 0.3221, 0.4243, 0.7478], ["Nd", 0.2542, 0.1619, 0.8115], ["N", 0.7379, 0.5794, 0.7018], ["Nd", 0.8303, 0.0709, 0.818], ["O", 0.8389, 0.9215, 0.8496], ["O", 0.3575, 0.8911, 0.8534], ["O", 0.8164, 0.1653, 0.9589], ["O", 0.6787, 0.1574, 0.6631]]}, "structure_after_r2scan": {"lattice_angstrom": [[9.567, 5.524, 0.0], [-9.567, 5.524, 0.0], [0.0, 0.0, 49.878]], "sites_fractional": [["Ga", 0.9686, 0.4631, 0.5671], ["Ga", 0.1617, 0.8177, 0.5646], ["Ga", 0.0172, 0.9979, 0.5643], ["Ga", 0.1749, 0.3273, 0.5628], ["Ga", 0.3248, 0.6602, 0.5537], ["Ga", 0.357, 0.1779, 0.5629], ["Ga", 0.5015, 0.4995, 0.5559], ["Ga", 0.6558, 0.8215, 0.5632], ["Ga", 0.4939, 0.9965, 0.5664], ["Ga", 0.6471, 0.3202, 0.5662], ["Ga", 0.8342, 0.6619, 0.5654], ["Ga", 0.8355, 0.15, 0.5657], ["N", 0.1502, 0.6464, 0.5508], ["N", 0.3287, 0.9913, 0.5512], ["N", 0.1786, 0.1639, 0.5498], ["N", 0.3344, 0.4983, 0.5479], ["N", 0.4943, 0.8305, 0.5497], ["N", 0.5036, 0.3392, 0.546], ["N", 0.6696, 0.6645, 0.5496], ["N", 0.8354, 0.9854, 0.5515], ["N", 0.668, 0.1579, 0.5526], ["N", 0.8207, 0.4891, 0.5514], ["N", 0.0015, 0.8251, 0.5504], ["N", 0.9999, 0.3185, 0.551], ["Ga", 0.1603, 0.6642, 0.5106], ["Ga", 0.3326, 0.9984, 0.5117], ["Ga", 0.1682, 0.1655, 0.511], ["Ga", 0.3324, 0.4976, 0.5085], ["Ga", 0.5021, 0.8366, 0.5101], ["Ga", 0.5008, 0.3324, 0.5084], ["Ga", 0.6698, 0.6682, 0.5102], ["Ga", 0.8349, 0.9991, 0.5118], ["Ga", 0.6675, 0.1659, 0.5124], ["Ga", 0.8306, 0.4984, 0.5121], ["Ga", 1.0, 0.8325, 0.5115], ["Ga", 0.9993, 0.3315, 0.5117], ["N", 0.0, 0.5, 0.4976], ["N", 0.1667, 0.8333, 0.4976], ["N", 0.0, 0.0, 0.4976], ["N", 0.1667, 0.3333, 0.4976], ["N", 0.3333, 0.6667, 0.4976], ["N", 0.3333, 0.1667, 0.4976], ["N", 0.5, 0.5, 0.4976], ["N", 0.6667, 0.8333, 0.4976], ["N", 0.5, 0.0, 0.4976], ["N", 0.6667, 0.3333, 0.4976], ["N", 0.8333, 0.6667, 0.4976], ["N", 0.8333, 0.1667, 0.4976], ["Ga", 0.0, 0.5, 0.4584], ["Ga", 0.1667, 0.8333, 0.4584], ["Ga", 0.0, 0.0, 0.4584], ["Ga", 0.1667, 0.3333, 0.4584], ["Ga", 0.3333, 0.6667, 0.4584], ["Ga", 0.3333, 0.1667, 0.4584], ["Ga", 0.5, 0.5, 0.4584], ["Ga", 0.6667, 0.8333, 0.4584], ["Ga", 0.5, 0.0, 0.4584], ["Ga", 0.6667, 0.3333, 0.4584], ["Ga", 0.8333, 0.6667, 0.4584], ["Ga", 0.8333, 0.1667, 0.4584], ["N", 0.1667, 0.6667, 0.4455], ["N", 0.3333, 1.0, 0.4455], ["N", 0.1667, 0.1667, 0.4455], ["N", 0.3333, 0.5, 0.4455], ["N", 0.5, 0.8333, 0.4455], ["N", 0.5, 0.3333, 0.4455], ["N", 0.6667, 0.6667, 0.4455], ["N", 0.8333, 1.0, 0.4455], ["N", 0.6667, 0.1667, 0.4455], ["N", 0.8333, 0.5, 0.4455], ["N", 0.0, 0.8333, 0.4455], ["N", 1.0, 0.3333, 0.4455], ["Ga", 0.1667, 0.6667, 0.4063], ["Ga", 0.3333, 1.0, 0.4063], ["Ga", 0.1667, 0.1667, 0.4063], ["Ga", 0.3333, 0.5, 0.4063], ["Ga", 0.5, 0.8333, 0.4063], ["Ga", 0.5, 0.3333, 0.4063], ["Ga", 0.6667, 0.6667, 0.4063], ["Ga", 0.8333, 1.0, 0.4063], ["Ga", 0.6667, 0.1667, 0.4063], ["Ga", 0.8333, 0.5, 0.4063], ["Ga", 0.0, 0.8333, 0.4063], ["Ga", 1.0, 0.3333, 0.4063], ["N", 0.0, 0.5, 0.3935], ["N", 0.1667, 0.8333, 0.3935], ["N", 0.0, 0.0, 0.3935], ["N", 0.1667, 0.3333, 0.3935], ["N", 0.3333, 0.6667, 0.3935], ["N", 0.3333, 0.1667, 0.3935], ["N", 0.5, 0.5, 0.3935], ["N", 0.6667, 0.8333, 0.3935], ["N", 0.5, 0.0, 0.3935], ["N", 0.6667, 0.3333, 0.3935], ["N", 0.8333, 0.6667, 0.3935], ["N", 0.8333, 0.1667, 0.3935], ["Ga", 0.0, 0.5, 0.3542], ["Ga", 0.1667, 0.8333, 0.3542], ["Ga", 0.0, 0.0, 0.3542], ["Ga", 0.1667, 0.3333, 0.3542], ["Ga", 0.3333, 0.6667, 0.3542], ["Ga", 0.3333, 0.1667, 0.3542], ["Ga", 0.5, 0.5, 0.3542], ["Ga", 0.6667, 0.8333, 0.3542], ["Ga", 0.5, 0.0, 0.3542], ["Ga", 0.6667, 0.3333, 0.3542], ["Ga", 0.8333, 0.6667, 0.3542], ["Ga", 0.8333, 0.1667, 0.3542], ["N", 0.1667, 0.6667, 0.3414], ["N", 0.3333, 1.0, 0.3414], ["N", 0.1667, 0.1667, 0.3414], ["N", 0.3333, 0.5, 0.3414], ["N", 0.5, 0.8333, 0.3414], ["N", 0.5, 0.3333, 0.3414], ["N", 0.6667, 0.6667, 0.3414], ["N", 0.8333, 1.0, 0.3414], ["N", 0.6667, 0.1667, 0.3414], ["N", 0.8333, 0.5, 0.3414], ["N", 0.0, 0.8333, 0.3414], ["N", 1.0, 0.3333, 0.3414], ["H", 0.3333, 1.0, 0.321], ["H", 0.1667, 0.1667, 0.321], ["H", 0.3333, 0.5, 0.321], ["H", 0.5, 0.8333, 0.321], ["H", 0.6667, 0.6667, 0.321], ["H", 0.6667, 0.1667, 0.321], ["H", 0.8333, 0.5, 0.321], ["H", 0.0, 0.8333, 0.321], ["H", 1.0, 0.3333, 0.321], ["Ga", 0.0011, 0.5128, 0.0025], ["Ga", 0.1381, 0.8161, 0.999], ["Ga", 0.0023, 0.0133, 0.0001], ["Ga", 0.1681, 0.3558, 0.9952], ["Ga", 0.3405, 0.6892, 0.9981], ["Ga", 0.3279, 0.1718, 0.9961], ["Ga", 0.506, 0.5047, 0.9986], ["Ga", 0.6771, 0.8363, 0.9981], ["Ga", 0.4946, 0.0005, 0.0066], ["Ga", 0.6675, 0.34, 0.0001], ["Ga", 0.8502, 0.6701, 0.0002], ["Ga", 0.8293, 0.1702, 0.9953], ["N", 0.1712, 0.6725, 0.0134], ["N", 0.3209, 0.9938, 0.0103], ["N", 0.169, 0.1835, 0.0113], ["N", 0.3413, 0.5174, 0.0107], ["N", 0.5108, 0.8408, 0.0133], ["N", 0.4972, 0.3336, 0.0121], ["N", 0.6767, 0.6694, 0.0115], ["N", 0.8329, 0.0094, 0.0118], ["N", 0.6639, 0.1695, 0.0121], ["N", 0.8326, 0.5011, 0.0151], ["N", 0.9985, 0.8471, 0.015], ["N", 0.9939, 0.3386, 0.011], ["Ga", 0.1682, 0.6676, 0.0525], ["Ga", 0.3288, 0.9995, 0.0515], ["Ga", 0.1672, 0.1697, 0.0506], ["Ga", 0.334, 0.5018, 0.0504], ["Ga", 0.5018, 0.8322, 0.0525], ["Ga", 0.4989, 0.3333, 0.0512], ["Ga", 0.6683, 0.6669, 0.0511], ["Ga", 0.8332, 0.0014, 0.051], ["Ga", 0.6692, 0.169, 0.052], ["Ga", 0.8329, 0.5002, 0.0532], ["Ga", 0.9995, 0.8354, 0.0528], ["Ga", 0.9993, 0.3326, 0.0508], ["N", 0.0, 0.5, 0.0649], ["N", 0.1667, 0.8333, 0.0649], ["N", 0.0, 0.0, 0.0649], ["N", 0.1667, 0.3333, 0.0649], ["N", 0.3333, 0.6667, 0.0649], ["N", 0.3333, 0.1667, 0.0649], ["N", 0.5, 0.5, 0.0649], ["N", 0.6667, 0.8333, 0.0649], ["N", 0.5, 0.0, 0.0649], ["N", 0.6667, 0.3333, 0.0649], ["N", 0.8333, 0.6667, 0.0649], ["N", 0.8333, 0.1667, 0.0649], ["Ga", 0.0, 0.5, 0.1041], ["Ga", 0.1667, 0.8333, 0.1041], ["Ga", 0.0, 0.0, 0.1041], ["Ga", 0.1667, 0.3333, 0.1041], ["Ga", 0.3333, 0.6667, 0.1041], ["Ga", 0.3333, 0.1667, 0.1041], ["Ga", 0.5, 0.5, 0.1041], ["Ga", 0.6667, 0.8333, 0.1041], ["Ga", 0.5, 0.0, 0.1041], ["Ga", 0.6667, 0.3333, 0.1041], ["Ga", 0.8333, 0.6667, 0.1041], ["Ga", 0.8333, 0.1667, 0.1041], ["N", 0.1667, 0.6667, 0.117], ["N", 0.3333, 1.0, 0.117], ["N", 0.1667, 0.1667, 0.117], ["N", 0.3333, 0.5, 0.117], ["N", 0.5, 0.8333, 0.117], ["N", 0.5, 0.3333, 0.117], ["N", 0.6667, 0.6667, 0.117], ["N", 0.8333, 1.0, 0.117], ["N", 0.6667, 0.1667, 0.117], ["N", 0.8333, 0.5, 0.117], ["N", 0.0, 0.8333, 0.117], ["N", 1.0, 0.3333, 0.117], ["Ga", 0.1667, 0.6667, 0.1562], ["Ga", 0.3333, 1.0, 0.1562], ["Ga", 0.1667, 0.1667, 0.1562], ["Ga", 0.3333, 0.5, 0.1562], ["Ga", 0.5, 0.8333, 0.1562], ["Ga", 0.5, 0.3333, 0.1562], ["Ga", 0.6667, 0.6667, 0.1562], ["Ga", 0.8333, 1.0, 0.1562], ["Ga", 0.6667, 0.1667, 0.1562], ["Ga", 0.8333, 0.5, 0.1562], ["Ga", 0.0, 0.8333, 0.1562], ["Ga", 1.0, 0.3333, 0.1562], ["N", 0.0, 0.5, 0.169], ["N", 0.1667, 0.8333, 0.169], ["N", 0.0, 0.0, 0.169], ["N", 0.1667, 0.3333, 0.169], ["N", 0.3333, 0.6667, 0.169], ["N", 0.3333, 0.1667, 0.169], ["N", 0.5, 0.5, 0.169], ["N", 0.6667, 0.8333, 0.169], ["N", 0.5, 0.0, 0.169], ["N", 0.6667, 0.3333, 0.169], ["N", 0.8333, 0.6667, 0.169], ["N", 0.8333, 0.1667, 0.169], ["Ga", 0.0, 0.5, 0.2083], ["Ga", 0.1667, 0.8333, 0.2083], ["Ga", 0.0, 0.0, 0.2083], ["Ga", 0.1667, 0.3333, 0.2083], ["Ga", 0.3333, 0.6667, 0.2083], ["Ga", 0.3333, 0.1667, 0.2083], ["Ga", 0.5, 0.5, 0.2083], ["Ga", 0.6667, 0.8333, 0.2083], ["Ga", 0.5, 0.0, 0.2083], ["Ga", 0.6667, 0.3333, 0.2083], ["Ga", 0.8333, 0.6667, 0.2083], ["Ga", 0.8333, 0.1667, 0.2083], ["N", 0.1667, 0.6667, 0.2211], ["N", 0.3333, 1.0, 0.2211], ["N", 0.1667, 0.1667, 0.2211], ["N", 0.3333, 0.5, 0.2211], ["N", 0.5, 0.8333, 0.2211], ["N", 0.5, 0.3333, 0.2211], ["N", 0.6667, 0.6667, 0.2211], ["N", 0.8333, 1.0, 0.2211], ["N", 0.6667, 0.1667, 0.2211], ["N", 0.8333, 0.5, 0.2211], ["N", 0.0, 0.8333, 0.2211], ["N", 1.0, 0.3333, 0.2211], ["H", 0.3333, 1.0, 0.2416], ["H", 0.1667, 0.1667, 0.2416], ["H", 0.3333, 0.5, 0.2416], ["H", 0.5, 0.8333, 0.2416], ["H", 0.6667, 0.6667, 0.2416], ["H", 0.6667, 0.1667, 0.2416], ["H", 0.8333, 0.5, 0.2416], ["H", 0.0, 0.8333, 0.2416], ["H", 1.0, 0.3333, 0.2416], ["O", 0.4855, 0.1754, 0.7024], ["O", 0.0411, 0.1834, 0.8941], ["N", 0.9879, 0.6895, 0.9703], ["Nd", 0.8248, 0.8741, 0.6183], ["O", 0.4809, 0.9656, 0.6039], ["O", 0.7338, 0.4095, 0.9077], ["Nd", 0.9143, 0.3032, 0.7547], ["O", 0.5112, 0.7728, 0.9093], ["O", 0.2105, 0.5125, 0.8529], ["Nd", 0.5879, 0.9519, 0.9392], ["Nd", 0.6411, 0.7879, 0.872], ["Nd", 0.4905, 0.1645, 0.7487], ["O", 0.7173, 0.1361, 0.7807], ["O", 0.3533, 0.4274, 0.7974], ["Nd", 0.4376, 0.9424, 0.6876], ["O", 0.2218, 0.7143, 0.7978], ["O", 0.055, 0.9962, 0.7065], ["O", 0.3765, 0.7825, 0.9634], ["O", 0.1107, 0.9562, 0.7941], ["Nd", 0.0027, 0.7595, 0.6968], ["O", 0.1813, 0.7987, 0.6015], ["O", 0.8607, 0.1036, 0.7309], ["O", 0.0367, 0.2101, 0.7798], ["O", 0.6834, 0.8263, 0.9611], ["N", 0.171, 0.5496, 0.6345], ["Nd", 0.8766, 0.8049, 0.9408], ["Nd", 0.0514, 0.0063, 0.8724], ["O", 0.7021, 0.3725, 0.9645], ["Nd", 0.4902, 0.1095, 0.8703], ["O", 0.0042, 0.7312, 0.7427], ["O", 0.8174, 0.8473, 0.763], ["N", 0.8911, 0.3934, 0.6021], ["O", 0.2873, 0.0306, 0.6601], ["O", 0.2302, 0.3506, 0.5972], ["Nd", 0.0051, 0.7097, 0.8058], ["N", 0.5736, 0.57, 0.8537], ["Nd", 0.8512, 0.0654, 0.6859], ["Nd", 0.5248, 0.3251, 0.9351], ["Nd", 0.2027, 0.5585, 0.6802], ["Nd", 0.8965, 0.4094, 0.9393], ["N", 0.9971, 0.6723, 0.8505], ["N", 0.4686, 0.0623, 0.9163], ["N", 0.4934, 0.2205, 0.5935], ["O", 0.7976, 0.7543, 0.8967], ["O", 0.3614, 0.3901, 0.9124], ["O", 0.0393, 0.5021, 0.9006], ["Nd", 0.281, 0.0308, 0.6163], ["Nd", 0.3396, 0.3939, 0.8672], ["O", 0.4321, 0.9322, 0.7542], ["O", 0.4294, 0.7487, 0.662], ["Nd", 0.2555, 0.1767, 0.6914], ["O", 0.4648, 0.1607, 0.7971], ["O", 0.7478, 0.5587, 0.7972], ["O", 0.0591, 0.2463, 0.8349], ["Nd", 0.1417, 0.2029, 0.9368], ["Nd", 0.2644, 0.9487, 0.9402], ["Nd", 0.7603, 0.6174, 0.7493], ["Nd", 0.7206, 0.3825, 0.6938], ["O", 0.9449, 0.5395, 0.6729], ["O", 0.0579, 0.006, 0.6008], ["O", 0.0899, 0.9427, 0.9146], ["Nd", 0.9728, 0.3166, 0.87], ["O", 0.1584, 0.4925, 0.7489], ["Nd", 0.6551, 0.912, 0.7532], ["Nd", 0.6823, 0.1805, 0.6195], ["Nd", 0.7118, 0.3164, 0.8076], ["O", 0.357, 0.4763, 0.699], ["O", 0.9965, 0.0068, 0.9633], ["N", 0.3002, 0.1664, 0.8552], ["N", 0.162, 0.4012, 0.9587], ["O", 0.8461, 0.6861, 0.602], ["Nd", 0.386, 0.5757, 0.9397], ["O", 0.0718, 0.232, 0.6678], ["N", 0.3208, 0.1577, 0.9586], ["O", 0.5153, 0.5035, 0.9618], ["Nd", 0.577, 0.6206, 0.8056], ["N", 0.2238, 0.7617, 0.7016], ["Nd", 0.3859, 0.7293, 0.6189], ["Nd", 0.4321, 0.9177, 0.806], ["O", 0.943, 0.434, 0.7944], ["O", 0.2985, 0.2092, 0.7407], ["Nd", 0.1886, 0.6878, 0.8709], ["Nd", 0.2093, 0.7258, 0.7478], ["Nd", 0.782, 0.5679, 0.8738], ["O", 0.7825, 0.8578, 0.6622], ["O", 0.8317, 0.1046, 0.6027], ["Nd", 0.99, 0.5985, 0.6269], ["O", 0.7273, 0.3561, 0.7396], ["N", 0.7407, 0.2069, 0.8451], ["O", 0.5934, 0.8442, 0.8041], ["O", 0.6064, 0.7719, 0.5986], ["Nd", 0.1518, 0.4475, 0.8063], ["Nd", 0.032, 0.0247, 0.7536], ["Nd", 0.0585, 0.3098, 0.6246], ["O", 0.6093, 0.8867, 0.7074], ["Nd", 0.5855, 0.685, 0.6895], ["O", 0.5464, 0.6276, 0.7537], ["Nd", 0.3337, 0.438, 0.7456], ["Nd", 0.2672, 0.1762, 0.8094], ["N", 0.7364, 0.5978, 0.7027], ["Nd", 0.8396, 0.0825, 0.8164], ["O", 0.8431, 0.9424, 0.8497], ["O", 0.3912, 0.8951, 0.8519], ["O", 0.8019, 0.1707, 0.9583], ["O", 0.7161, 0.1638, 0.6638]]}, "definitions": "The barrier for holes is the channel's valence edge less the insulator's, and that for electrons is the insulator's conduction edge less the channel's. By our own rule, the glass's valence edge passes over one filled level for every 20 anions, which in oxides usually puts it 0.2 to 0.7 eV under the highest, and with nitrogen can put it further. Its conduction edge passes over up to as many empty levels that are spread over fewer than ten atoms.", "notes_on_the_results": {"caveats": ["Half or more of this design's stacks partly crystallised, so its mean barriers aren't those of a wholly amorphous insulator."]}, "run_times": ["r²SCAN and HSE06 on the channel's crystal in our DFT code (4 atoms): 11 s on 16 vCPUs (Intel Xeon).", "melt, quench and vibrations of the glass with PET-MAD, 6 runs (97 atoms): 1,545 to 2,560 s each on 4 vCPUs (AMD EPYC).", "r²SCAN relaxation of the glass in our DFT code, 6 runs (97 atoms): 160 to 1,041 s each on 16 vCPUs (AMD EPYC, Intel Xeon).", "levels of the glass in our DFT code, once with HSE06 and twice with dielectric-dependent PBE0, 6 runs (97 atoms): 299 to 508 s each on 16 vCPUs (AMD EPYC).", "melt and quench of the insulator on the channel with PET-MAD, 10 runs (273 atoms): 1,044 to 17,045 s each on 16 vCPUs (AMD EPYC, Intel Xeon).", "r²SCAN relaxation of the stack in our DFT code, 10 runs (363 atoms): 685 to 1,256 s each on 16 vCPUs (AMD EPYC, Intel Xeon)."]}